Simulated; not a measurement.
{"formula": "CaMg2Rh", "space_group": "Pnma", "property": "Bader charges", "method": {"name": "r²SCAN, with Bader's analysis of the density", "program": "our DFT code", "known_error": "In our tests on over 100 crystals, our DFT code's and VASP's mean charges of an element differed by 0.01 e in the median, and by about 0.3 e at most, in perchlorates, where our DFT code's match a calculation with all the electrons."}, "notes": ["A Bader charge is not an oxidation state: in a salt it's usually smaller, and in an alloy it also counts how the atoms share the space.", "Our own script averages the atoms' charges, and gives any maximum of the density on a bond between two like atoms of a non-metal or metalloid to those atoms.", "Electrons between the atoms, as in an electride, count as an atom's unless the density has a maximum there."], "structure": {"cell": {"a": 7.838, "b": 7.835, "c": 5.68}, "sites": [["Ca", "4c", 0.0343, 0.25, 0.0973], ["Mg", "8d", 0.1652, 0.0578, 0.6043], ["Rh", "4c", 0.3728, 0.25, 0.8809]], "relaxed_in": "r²SCAN", "starting_structure": "a calculated one from the Materials Cloud three-dimensional crystals database, as copied in the data set Massive Atomic Diversity"}, "values": {"mean_charges_e": {"Ca": 1.29, "Mg": 1.24, "Rh": -3.77}, "mean_basin_volumes_Å3": {"Ca": 15.5, "Mg": 10.2, "Rh": 51.4}}, "ground_state": {"method": "r²SCAN", "program": "our DFT code", "energy_above_hull_meV_per_atom": 0, "magnetic_order": "none"}, "run_times": {"this_property": ["Our DFT code, r²SCAN single point with Bader charges (16 atoms, 250 k-points): 15 s on 16 vCPUs (AMD EPYC)."]}}